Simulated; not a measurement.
{"formula": "MgNiSi2", "space_group": "Cmcm", "property": "orbital make-up of the electronic states", "method": {"name": "r²SCAN, with Löwdin's projections of the states", "program": "our DFT code", "known_error": "In our tests on 61 crystals, our DFT code and VASP agreed within 0.05 eV on a centre and 1 point on a share nine times in ten, but another choice of orbitals often changes a share by 10 to 60% of itself, and typically moves a centre by 0.1 eV, or by 0.3 for an early metal's d and 0.7 for a metal's p."}, "notes": ["Our DFT code projects the states on free atoms' orbitals, made orthogonal by Löwdin's method, and our own script averages over energy, so counts and shares are approximate.", "A shell's centre is the mean energy of the middle 80% of its filled states, over all its element's atoms, and its marks are the means around their 10% and 90% points. Its count includes its share of the bonds, so a formally empty shell has one too.", "Energies are from the Fermi level, and states are counted down to −12 eV, or −17 for Si 3p. A shell may have gaps between its marks, so its centre is a mean and needn't be a level. Weight in a distant band can pull a mark far out, and the centre too.", "Densities of states are of both spins, and are converged to about 5%, except beside narrow peaks and in dips. Those at the Fermi level are averaged over about 0.1 eV, so beside a steep edge they take in its tail.", "The rest of the states lies in shells that aren't named, such as most elements' outer s, or in no orbital, as between the atoms. Most metals' empty p shells aren't projected on, so their neighbours' counts and shares take in part of that weight."], "structure": {"cell": {"a": 3.682, "b": 8.921, "c": 6.743}, "sites": [["Mg", "4c", 0, 0.0656, 0.25], ["Ni", "4c", 0, 0.7855, 0.25], ["Si", "8f", 0, 0.3547, 0.0484]], "relaxed_in": "r²SCAN", "starting_structure": "a calculated one from the Alexandria database"}, "values": {"filled_shells": {"Ni 3d": {"electrons_per_atom": 8.9, "centre_eV": -3.47, "lower_mark_eV": -5.1, "upper_mark_eV": -2.2}, "Si 3p": {"electrons_per_atom": 3.2, "centre_eV": -4.88, "lower_mark_eV": -9.3, "upper_mark_eV": -1.5}}, "states_at_the_fermi_level_per_eV_per_atom": 0.27, "mean_states_per_eV_per_atom_in_ranges_from_the_fermi_level": {"−1.5 to 0 eV": 0.23, "−0.3 to 0 eV": 0.22, "0 to 0.3 eV": 0.29, "0 to 1.5 eV": 0.39}, "shares_at_the_fermi_level_percent": {"Si 3p": 36, "Ni 3d": 28, "the rest": 36}, "states_at_the_fermi_level_per_eV_per_atom_of_its_element": {"Ni 3d": 0.3, "Si 3p": 0.2}}, "ground_state": {"method": "r²SCAN", "program": "our DFT code", "energy_above_hull_meV_per_atom": 64, "magnetic_order": "none"}, "notes_on_the_results": {"notes": ["Within 1.5 eV of the Fermi level the density of states, per eV and atom and averaged over about 0.1 eV, is highest (0.46) at +0.75 eV. Within 1.5 eV of the Fermi level it is lowest (0.14) at −0.55 eV.", "The remaining notes are on the crystal's structure and ground state.", "Another structure of this formula, one from Alexandria in space group P2_1/m, lies 29 meV per atom below the crystal."]}, "run_times": {"this_property": ["Our DFT code, r²SCAN single point with density of states (8 atoms, 600 k-points, 3,610-point k-mesh for the density of states): 29 s on 16 vCPUs (Intel Xeon)."]}}